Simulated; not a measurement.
{"formula": "Zr3Zn3C", "space_group": "Fd-3m", "property": "surface energy and work function", "of": {"face": "(1 1 1)", "terminations": ["3 Zr, with ZnC3 at 0.46 Å beneath it as cut", "3 Zn, with 3 Zr at 0.14 Å beneath it as cut"]}, "method": {"name": "r²SCAN on a slab", "program": "dft", "known_error": "In our r²SCAN tests, work functions were 0.2 eV too low on average and up to 0.7 (37 faces of 16 crystals), and five elements' mean surface energies within 21% of measurement; compounds' are untested."}, "notes": ["The surface stress is rough: in our test on one face of a metal, it went from 0.8 to 1.9 N/m with the mesh and the thickness.", "The cut breaks 23.3 Zr–Zn (2.94 to 3.11 Å), 18.7 Zr–Zr (3.21 to 3.29 Å), 4.7 Zn–Zn (2.61 Å) and 4.7 Zr–C (2.30 Å) bonds per nm², for the two new faces together.", "The slab's two sides differ, so its energy and stress are their means, and any pair of numbers is in the order of the terminations.", "The slab is bare and stoichiometric. A learned potential (PET-OMat) chose its cut and starting positions, from which r²SCAN relaxed it, with its middle held. A reconstruction may have been missed, and no other thickness was tried."], "structure": {"origin_choice": 2, "cell": {"a": 12.182}, "sites": [["Zr", "48f", 0.4342, 0.125, 0.125], ["Zn", "16c", 0, 0, 0], ["Zn", "32e", 0.2047, 0.2047, 0.2047], ["C", "16d", 0.5, 0.5, 0.5]], "relaxed_in": "r²SCAN", "starting_structure": "a calculated one from the Materials Project", "slab": {"atoms": 56, "thickness_A": 14.1, "surface_cell": {"a": 8.61, "b": 8.61, "gamma": 120.0}}}, "values": {"mean_surface_energy_J_per_m2": 1.84, "work_function_eV": [3.47, 3.97], "mean_tensile_surface_stress_averaged_over_directions_N_per_m": 2.2, "outer_atoms_move_out_from_slab_middle_A": [{"Zr": -0.06}, {"Zn": -0.12}]}, "ground_state": {"method": "r²SCAN", "program": "dft", "energy_above_hull_meV_per_atom": 0, "magnetic_order": "none"}, "notes_on_the_results": {"notes": ["Another cut of this face gives 2.0 J/m², as the mean of its two sides."]}, "run_times": {"this_property": ["The learned potential PET-OMat, first guess at the structure, which DFT may not use (28 atoms): 11 s on 4 vCPUs (AMD EPYC).", "The learned potential PET-OMat, screening and relaxations of candidate slabs, 4 runs: from 95 s (at most 112 atoms, 1 face) to 5.3 min (at most 184 atoms, 1 face) on 16 vCPUs (AMD EPYC), summing to 13 min.", "r²SCAN relaxation in a fixed cell, 2 runs (cell with vacuum, 5 steps): 5 s (56 atoms, 25 k-points) and 8 s (84 atoms, 15 k-points) on one H100 GPU.", "r²SCAN relaxation in a fixed cell, 3 runs (cell with vacuum): from 41 s (56 atoms, 25 k-points, 5 steps) to 3.1 min (84 atoms, 15 k-points, 7 steps) on 16 vCPUs, summing to 4.8 min.", "r²SCAN single point (56 atoms, 49 k-points, cell with vacuum): 4 s on one H100 GPU.", "r²SCAN single point, 3 runs (28 atoms): from 2.0 min (539 k-points) to 5.7 min (560 k-points) on 4 vCPUs (Intel Xeon), summing to 12 min.", "r²SCAN single point, 4 runs (cell with vacuum): from 38 s (56 atoms, 49 k-points) to 3.6 min (84 atoms, 35 k-points) on 16 vCPUs, summing to 7.2 min.", "Together these used 7.5 vCPU-hours and 17 s of an H100.", "These runs were for 5 cuts of its faces together."]}}